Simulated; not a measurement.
{"subject": "A step of wet etching: the Al–P bond of Al(OH)₂(H₂O)–PH₂, attacked in water by H₃O⁺ (hydrolysis), with 3 further water molecules", "context": "The cluster is a free molecule that stands for one site of AlP, with no lattice to hold it. A metal starts with at most four neighbours here, fewer than it has in many solids, and so may react far more easily than its film. Its levels include its uptake of water, which is taken to be fast, so they aren't like for like with a nonmetal's. It can take up only the case's own few waters, which it shares with any second metal, so it may still have too few. The etchant is met in acid baths. Clusters and etchants are crossed systematically, so this needn't be a workable etch, and one step's rate isn't a film's etch rate.", "cluster_smiles": "[OH][Al:1]([OH])(<-[OH2])[PH2:2]", "etchant_smiles": "[OH3+:3]", "numbered_atoms": "1 is the centre, 2 leaves it, and 3 or an atom like it attacks. Protons on N, O, S and halogens are free to move, so the names are of the starting forms.", "total_charge": 1, "method": {"search": "A learned potential (OrbMol-v2), with a correction for the solvent that we fitted to DFT, searched at random for the complexes, intermediates and saddles, with protons passing directly or by way of the other molecules. It kept only paths on which the named etchant breaks the named bond, though a water may bind the centre too, and which leave the cluster's other bonds whole. So an attack by another of the molecules, on another bond or on a capping group may be faster. Most of that search ran on a quicker network that we taught to copy the potential, which then refined the lowest. A second search tried more of the waters on each metal, and other ways of sharing them and their protons, at the minima and saddles of the likelier paths, and a third did so again at those that then seemed to decide the barrier. DFT converged those that seemed clearly lower, and ωB97M-V chose among them. B3LYP-D4 binds each of a metal's ligands about 10 kJ/mol more weakly than ωB97M-V. That, and its liking for H₃O⁺, were then allowed for in choosing those forms, the paths and the side wells. All structures are closed shells, so no path by way of radicals, or of the solid's own electrons and holes, was searched.", "structures_and_vibrations": "B3LYP-D4 in PySCF, in a C-PCM continuum of water with SMD's radii (but at least 2 Å for metals), then converged the lowest candidates, followed each saddle downhill to both its ends by relaxations in short steps, and gave the vibrations, by differences of its forces. Its basis is def2-SVP on H to F, and def2-TZVP on heavier atoms without the main groups' f functions, with diffuse functions on N, chalcogens and halogens. Every structure, vibration and energy here is from DFT or beyond. ", "energies": "Final energies are single points by PySCF, in the def2-TZVPD basis with density fitting, in SMD's continuum of water at 25 °C, with SMD18's radii for Br and I and at least 2 Å for each metal. Elements past Kr have def2's scalar-relativistic core potentials, and there is no other relativity, no spin–orbit coupling and no counterpoise correction. The second continuum is C-PCM, with 1.2 times the van der Waals radii (1.32 Å for H, and at least 2.4 Å for metals) and no surface tensions. The values in a vacuum are on the same structures. There most ions with two or more negative charges don't bind their last electrons, which only the basis holds in. CCSD(T) is a composite estimate of its basis limit in a vacuum, with ωB97M-V's solvation energy added: Hartree–Fock in quadruple zeta, MP2's correlation extrapolated from triple and quadruple zeta (both by PySCF), and Psi4's DLPNO-CCSD(T) less its local MP2 in triple zeta, with its normal cut-offs, but for a tight one on pairs and looser ones on triples. The bases are jun-cc-pV(n+d)Z for H, B to F and Al to Cl, cc-pwCVnZ for the d block, and aug-cc-pwCVnZ less its highest diffuse shell for the heavier p block, with core potentials from Cu on. The d block's outer cores and the heavier p block's d shells are correlated, and other cores are frozen. On 14 small reactions of ours, the local approximation was 0.014 eV (0.6% of their mean size) from canonical CCSD(T) on average, and at most 0.04 eV (3%), and bound every complex a little too weakly.", "charges_and_bond_orders": "Charges, Wiberg's bond orders (both in intrinsic atomic orbitals) and frontier levels are ωB97M-V's in SMD. Atoms are numbered by their lines in that point's own structure, and angles are in degrees.", "free_energies": "A free energy adds to each method's energy the zero-point and thermal terms of a rigid rotor and harmonic oscillator, with Grimme's free-rotor entropy for soft modes, at 1 mol/L. Each state is the lowest arrangement that was found for it, with no symmetry number or entropy of conformers, so values are for one bond. Changes of conformer and of hydrogen bonds, the moves of protons away from an intermediate's centre or within the reactants' and products' complexes, and a metal's uptake of water are all taken to be fast.", "barriers_and_rates": "The barrier is the largest rise in free energy along the path, from the separate reactants, their complex, or any intermediate that is reached before that rise's top. B3LYP-D4, with estimated thermal terms, judges which minima off the path are so reached. But where such a minimum seemed deep enough to raise the barrier, and its way in lay within about 30 kJ/mol of that top, ωB97M-V at 25 °C settles it for all methods. Every method's barrier is along the path that is lowest by ωB97M-V, which needn't be its own lowest. Rates are Eyring's, with no tunnelling or recrossing. The continuum is that of pure water at 25 °C at every temperature, which is a rough stand-in for a hot or concentrated bath, and its own entropy is counted in the energy. Bringing molecules together costs a gas's entropy here, so a barrier from the separate reactants probably grows too fast with temperature, by roughly 15 kJ/mol in 100 K, and these rates give no reliable activation energy."}, "known_errors": "These calculations missed their check against measurements, in every method. On 31 measured rates of molecules in water, ωB97M-V's barriers are 13 kJ/mol (17%) off on average, which is over a hundredfold in rate. It orders 49 of 53 clearly different pairs of molecules' rates rightly, but its differences are about as far off as the measured ones are large. Against 19 etch rates of Si, Ge and their compounds, each taken as one site's barrier, it's 27 kJ/mol (30%) off, and orders only 16 of 21 clear pairs rightly, so it doesn't predict selectivities. Its 22 activation energies are 30 kJ/mol (51%) too low on average. No molecule tested an oxidation, fluoride's attack on Si, or any bond of Si or Ge but Si–O, and nothing tested HfO₂, ZrO₂, a low-k film or any III–V compound but AlN. For metals, ωB97M-V's barriers are 15 kJ/mol (29%) too low on average for eight exchanges on dissolved Al and Ga. Against nine etch rates of metals' oxides they are 44 (54%) too low, and order only 8 of 14 clear pairs rightly. Water's own path also runs in such a bath, so a barrier above water's doesn't mean that this etchant slows the step. In our own tests, three new searches in place of the one, with an earlier and less thorough way of following them up, moved 102 barriers by 4 kJ/mol (6%) on average, 13 of them by over 10, and by at most 26. Converging and vibrating the structures again in a triple-zeta basis on every atom moved 21 smaller cases' barriers by 1.2 kJ/mol (1.4%) on average, and by at most 4. The forces leave out the grid's response. Adding it, on a finer grid, moved 34 structures' free energies by 0.3 kJ/mol on average (0.4% of a typical barrier), and by at most 3.", "separate_reactants": {"about": "The zero of every level is the cluster alone at 1 mol/L, and the etchant together with its waters at 1 mol/L, each in the continuum. Its metal has taken up no more water there, so the other levels include any that it then binds.", "cluster": {"centre": "Al2", "centre's_charge": 1.37, "centre's_neighbours": [{"atoms": "Al2–P5", "group": "PH₂, which leaves", "length_ang": 2.36, "bond_order": 0.81, "charge": -0.38}, {"atoms": "Al2–O1", "group": "OH", "length_ang": 1.745, "bond_order": 0.64, "charge": -0.99, "hydrogen_bonds_accepted": 0, "angle_from_the_leaving_atom": 114}, {"atoms": "Al2–O3", "group": "OH", "length_ang": 1.744, "bond_order": 0.65, "charge": -0.99, "hydrogen_bonds_accepted": 0, "angle_from_the_leaving_atom": 116}, {"atoms": "Al2–O4", "group": "OH₂", "length_ang": 1.909, "bond_order": 0.35, "charge": -0.7, "hydrogen_bonds_accepted": 0, "angle_from_the_leaving_atom": 111}], "highest_filled_eV": -8.719, "lowest_empty_eV": 0.568}, "etchant_with_its_waters": {"molecules": "H₃O⁺ + 3 H₂O", "highest_filled_eV": -12.24, "imaginary_modes_counted_as_real_per_cm": ["30i"]}}, "mechanism": "hydrolysis, in which the metal's uptake of water isn't counted as a step of its own", "lowest_path_found": [{"point": "the reactants' complex", "molecules": "AlH₇PO₃⁺ + 4 H₂O", "free_energy_at_25_C_kJ_per_mol": {"ωB97M-V": -7.6, "PBE0-D3(BJ)": -17.4, "r²SCAN-D4": -18.0, "LC-ωPBE-D3(BJ)": -6.8, "CCSD(T)": -4.5, "ωB97M-V in C-PCM": -15.1}, "energy_without_thermal_terms_by_ωB97M-V_kJ_per_mol": -77.4, "centre": "Al2", "centre's_charge": 1.37, "centre's_neighbours": [{"atoms": "Al2–P5", "group": "PH₂, which leaves", "length_ang": 2.339, "bond_order": 0.89, "charge": -0.33}, {"atoms": "Al2–O1", "group": "OH", "length_ang": 1.747, "bond_order": 0.63, "charge": -0.94, "hydrogen_bonds_accepted": 1, "angle_from_the_leaving_atom": 120}, {"atoms": "Al2–O3", "group": "OH₂", "length_ang": 1.839, "bond_order": 0.44, "charge": -0.75, "hydrogen_bonds_accepted": 0, "angle_from_the_leaving_atom": 109}, {"atoms": "Al2–O4", "group": "OH₂", "length_ang": 1.832, "bond_order": 0.45, "charge": -0.75, "hydrogen_bonds_accepted": 0, "angle_from_the_leaving_atom": 114}]}, {"point": "saddle 1", "what": "Between the two ends of its descents, H17 moves from O3 to O8 and H19 moves from O7 to P5.", "unstable_mode_per_cm": "1147i", "that_mode_mostly_changes": ["O7–H19", "P5–H19"], "free_energy_at_25_C_kJ_per_mol": {"ωB97M-V": 33.3, "PBE0-D3(BJ)": 13.9, "r²SCAN-D4": 10.3, "LC-ωPBE-D3(BJ)": 24.1, "CCSD(T)": 35.9, "ωB97M-V in C-PCM": 24.0}, "energy_without_thermal_terms_by_ωB97M-V_kJ_per_mol": -28.4, "centre": "Al2", "centre's_charge": 1.43, "centre's_neighbours": [{"atoms": "Al2–P5", "group": "PH₂, which leaves", "length_ang": 2.384, "bond_order": 0.68, "charge": -0.12}, {"atoms": "Al2–O1", "group": "OH", "length_ang": 1.732, "bond_order": 0.68, "charge": -0.98, "hydrogen_bonds_accepted": 0, "angle_from_the_leaving_atom": 117}, {"atoms": "Al2–O3", "group": "OH₂", "length_ang": 1.839, "bond_order": 0.42, "charge": -0.75, "hydrogen_bonds_accepted": 0, "angle_from_the_leaving_atom": 104}, {"atoms": "Al2–O4", "group": "OH", "length_ang": 1.751, "bond_order": 0.6, "charge": -0.94, "hydrogen_bonds_accepted": 1, "angle_from_the_leaving_atom": 108}], "other_changing_bonds": [{"atoms": "O3–H17", "length_ang": 1.055, "bond_order": 0.59}, {"atoms": "P5–H19", "length_ang": 1.7, "bond_order": 0.54}, {"atoms": "O7–H19", "length_ang": 1.25, "bond_order": 0.39}, {"atoms": "O8–H17", "length_ang": 1.455, "bond_order": 0.23}]}, {"point": "intermediate 1", "what": "an intermediate with the bond whole, and no new group other than water on the metal", "molecules": "AlH₉PO₄⁺ + 3 H₂O", "free_energy_at_25_C_kJ_per_mol": {"ωB97M-V": -60.7, "PBE0-D3(BJ)": -56.8, "r²SCAN-D4": -66.0, "LC-ωPBE-D3(BJ)": -60.2, "CCSD(T)": -57.8, "ωB97M-V in C-PCM": -71.7}, "energy_without_thermal_terms_by_ωB97M-V_kJ_per_mol": -131.2, "centre": "Al2", "centre's_charge": 1.45, "centre's_neighbours": [{"atoms": "Al2–P5", "group": "PH₃, which leaves", "length_ang": 2.731, "bond_order": 0.38, "charge": 0.19}, {"atoms": "Al2–O1", "group": "OH", "length_ang": 1.759, "bond_order": 0.6, "charge": -0.93, "hydrogen_bonds_accepted": 1, "angle_from_the_leaving_atom": 90}, {"atoms": "Al2–O3", "group": "OH", "length_ang": 1.742, "bond_order": 0.66, "charge": -0.98, "hydrogen_bonds_accepted": 0, "angle_from_the_leaving_atom": 83}, {"atoms": "Al2–O4", "group": "OH₂", "length_ang": 1.859, "bond_order": 0.4, "charge": -0.74, "hydrogen_bonds_accepted": 0, "angle_from_the_leaving_atom": 82}, {"atoms": "Al2–O7", "group": "OH₂", "length_ang": 1.909, "bond_order": 0.38, "charge": -0.72, "hydrogen_bonds_accepted": 0, "angle_from_the_leaving_atom": 171}]}, {"point": "saddle 2", "what": "Between the two ends of its descents, Al2–P5 breaks.", "unstable_mode_per_cm": "72i", "that_mode_mostly_changes": ["Al2–P5"], "free_energy_at_25_C_kJ_per_mol": {"ωB97M-V": -65.5, "PBE0-D3(BJ)": -60.0, "r²SCAN-D4": -69.2, "LC-ωPBE-D3(BJ)": -61.9, "CCSD(T)": -61.3, "ωB97M-V in C-PCM": -75.6}, "energy_without_thermal_terms_by_ωB97M-V_kJ_per_mol": -131.6, "note": "By ωB97M-V, with the thermal terms, it lies under a neighbouring minimum, and so is no barrier from that side.", "centre": "Al2", "centre's_charge": 1.49, "centre's_neighbours": [{"atoms": "Al2–P5", "group": "PH₃, which leaves", "length_ang": 2.95, "bond_order": 0.28, "charge": 0.15}, {"atoms": "Al2–O1", "group": "OH", "length_ang": 1.734, "bond_order": 0.67, "charge": -0.98, "hydrogen_bonds_accepted": 0, "angle_from_the_leaving_atom": 81}, {"atoms": "Al2–O3", "group": "OH", "length_ang": 1.748, "bond_order": 0.61, "charge": -0.93, "hydrogen_bonds_accepted": 1, "angle_from_the_leaving_atom": 86}, {"atoms": "Al2–O4", "group": "OH₂", "length_ang": 1.851, "bond_order": 0.41, "charge": -0.74, "hydrogen_bonds_accepted": 0, "angle_from_the_leaving_atom": 79}, {"atoms": "Al2–O7", "group": "OH₂", "length_ang": 1.879, "bond_order": 0.4, "charge": -0.73, "hydrogen_bonds_accepted": 0, "angle_from_the_leaving_atom": 175}]}, {"point": "the products' complex", "molecules": "AlH₆O₄⁺ + H₃P + 3 H₂O", "free_energy_at_25_C_kJ_per_mol": {"ωB97M-V": -83.9, "PBE0-D3(BJ)": -81.6, "r²SCAN-D4": -90.1, "LC-ωPBE-D3(BJ)": -79.1, "CCSD(T)": -82.5, "ωB97M-V in C-PCM": -92.7}, "energy_without_thermal_terms_by_ωB97M-V_kJ_per_mol": -141.5, "centre": "Al2", "centre's_charge": 1.62, "centre's_neighbours": [{"atoms": "Al2–P5", "group": "PH₃, which leaves", "length_ang": 4.351, "bond_order": 0, "charge": 0.07}, {"atoms": "Al2–O1", "group": "OH", "length_ang": 1.722, "bond_order": 0.69, "charge": -0.98, "hydrogen_bonds_accepted": 0}, {"atoms": "Al2–O3", "group": "OH", "length_ang": 1.74, "bond_order": 0.62, "charge": -0.94, "hydrogen_bonds_accepted": 1}, {"atoms": "Al2–O4", "group": "OH₂", "length_ang": 1.819, "bond_order": 0.44, "charge": -0.75, "hydrogen_bonds_accepted": 0}, {"atoms": "Al2–O7", "group": "OH₂", "length_ang": 1.824, "bond_order": 0.43, "charge": -0.75, "hydrogen_bonds_accepted": 0}]}], "barrier": {"at_25_C_kJ_per_mol": {"ωB97M-V": 40.9, "PBE0-D3(BJ)": 31.3, "r²SCAN-D4": 28.2, "LC-ωPBE-D3(BJ)": 30.8, "CCSD(T)": 40.4, "ωB97M-V in C-PCM": 39.1}, "range_over_the_methods_kJ_per_mol": 12.7, "that_range_as_percent_of_ωB97M-V's_barrier": 31, "by_ωB97M-V_it_runs": "from the reactants' complex to saddle 1", "its_parts_by_ωB97M-V_kJ_per_mol": {"energy_in_a_vacuum": 50.4, "the_continuum": -1.4, "zero_point_energy": -10.0, "thermal_enthalpy": -1.5, "minus_T_times_entropy": 3.4}, "the_same_rise_by_the_structures'_B3LYP-D4_kJ_per_mol": 30.1}, "rates": [{"celsius": 25, "barrier_by_ωB97M-V_kJ_per_mol": 40.9, "log10_of_the_rate_per_second_with_1_mol_per_L_of_etchant": {"ωB97M-V": 5.6, "PBE0-D3(BJ)": 7.3, "r²SCAN-D4": 7.8, "LC-ωPBE-D3(BJ)": 7.4, "CCSD(T)": 5.7, "ωB97M-V in C-PCM": 5.9}}, {"celsius": 80, "barrier_by_ωB97M-V_kJ_per_mol": 45.2, "log10_of_the_rate_per_second_with_1_mol_per_L_of_etchant": {"ωB97M-V": 6.2, "PBE0-D3(BJ)": 8.2, "r²SCAN-D4": 8.6, "LC-ωPBE-D3(BJ)": 7.6, "CCSD(T)": 5.8, "ωB97M-V in C-PCM": 7.0}}, {"celsius": 160, "barrier_by_ωB97M-V_kJ_per_mol": 62.4, "log10_of_the_rate_per_second_with_1_mol_per_L_of_etchant": {"ωB97M-V": 5.4, "PBE0-D3(BJ)": 7.8, "r²SCAN-D4": 8.2, "LC-ωPBE-D3(BJ)": 6.6, "CCSD(T)": 5.1, "ωB97M-V in C-PCM": 6.6}}], "net_reaction": {"about": "That bond's reaction with the neutral reagent, between separate molecules in the continuum with no explicit water, each at 1 mol/L but for water, which is pure. Against eight measured equilibria, ωB97M-V's net reactions are 28 kJ/mol (109%) too favourable for the four in which HF replaces a borate's OH, and 6 (47%) off on average for the rest.", "smiles": "O + [OH][Al]([OH])(<-[OH2])[PH2] >> P + [OH][Al]([OH])([OH])<-[OH2]", "free_energy_at_25_C_kJ_per_mol": {"ωB97M-V": -95.0, "PBE0-D3(BJ)": -80.6, "r²SCAN-D4": -92.2, "LC-ωPBE-D3(BJ)": -86.0, "CCSD(T)": -93.1, "ωB97M-V in C-PCM": -97.5}, "energy_without_thermal_terms_by_ωB97M-V_kJ_per_mol": -75.9}, "other_saddles_or_held_points": {"about": "These are the structures' own B3LYP-D4 energies, with no thermal terms, above the reactants' complex. None is on the paths above.", "list": [{"between": ["the reactants' complex", "the products' complex"], "is_a_saddle": true, "energy_kJ_per_mol": 74.8, "changing_bonds_ang": ["Al–P 2.50", "O–H 1.04", "P–H 1.62", "O–H 1.36", "O–H 1.49"]}]}, "starts_in_the_search": 10167, "series": ["Al(OH)₂(H₂O) bound to an element of group V, in which what changes is the group that leaves", "M(OH)₂(H₂O)–PH₂, in which what changes is the element M", "Al(OH)₂(H₂O)–PH₂ with each etchant"], "structures_ang": {"the separate cluster": ["O 0.101 -1.007 1.812", "Al 0.025 -0.555 0.128", "O 0.577 -1.801 -0.960", "O 1.536 0.599 -0.050", "P -1.968 0.542 -0.502", "H -0.413 -0.489 2.446", "H -0.078 -2.422 -1.308", "H 1.779 0.935 -0.931", "H 1.648 1.335 0.578", "H -1.401 1.230 -1.612", "H -1.808 1.633 0.399"], "the reactants' complex": ["O -1.733 -1.526 0.570", "Al -1.388 -0.798 -0.980", "O -1.395 1.019 -0.691", "O 0.375 -1.243 -1.195", "P -2.727 -1.280 -2.837", "O -0.102 1.890 1.266", "O -0.026 -0.594 2.429", "O 2.518 1.957 0.345", "O 2.012 -0.759 0.622", "H -2.651 -1.528 0.877", "H -1.367 1.639 -1.437", "H 1.103 -1.037 -0.446", "H 0.792 -1.190 -2.070", "H -1.858 -0.639 -3.765", "H -2.165 -2.573 -3.036", "H -0.070 1.088 1.843", "H -0.848 1.428 0.120", "H 0.828 2.016 0.965", "H -0.718 -1.015 1.849", "H -0.152 -0.942 3.324", "H 2.661 2.288 -0.556", "H 3.211 2.372 0.883", "H 2.292 0.180 0.516", "H 1.408 -0.752 1.404"], "saddle 1": ["O 0.579 -3.250 -2.038", "Al 0.175 -1.947 -0.972", "O -0.714 -0.631 -1.901", "O -1.004 -2.335 0.264", "P 1.975 -0.797 0.086", "O -1.581 -0.128 1.698", "O 0.748 1.173 1.888", "O -1.687 1.305 -0.638", "O 0.307 3.132 0.063", "H 1.419 -3.226 -2.517", "H -0.412 -0.366 -2.784", "H -1.414 -1.007 1.256", "H -0.839 -3.109 0.820", "H 2.852 -0.263 -0.881", "H 2.825 -1.734 0.710", "H -1.008 2.002 -0.487", "H -1.110 0.212 -1.407", "H -2.246 -0.276 2.387", "H 1.382 0.374 1.166", "H 0.614 1.964 1.298", "H -1.806 0.886 0.249", "H -0.147 0.728 1.942", "H 1.050 3.270 -0.548", "H 0.040 4.022 0.347"], "intermediate 1": ["O -1.159 1.043 -0.244", "Al -1.088 -0.706 -0.068", "O -2.461 -1.770 0.055", "O 0.579 -1.324 0.476", "P -1.457 -0.447 2.625", "O 1.555 0.083 -2.657", "O -0.626 -1.073 -1.884", "O 1.290 1.996 -0.735", "O 2.265 0.414 1.221", "H 0.332 1.767 -0.563", "H -2.717 -2.264 -0.737", "H 1.279 -0.642 0.829", "H 1.045 -1.963 -0.088", "H -1.457 -1.641 3.381", "H -2.665 0.104 3.106", "H -1.326 -0.980 -2.550", "H 1.536 0.437 -3.560", "H 1.565 0.873 -2.061", "H -1.576 1.567 0.454", "H 0.214 -0.630 -2.257", "H 1.335 2.956 -0.857", "H 2.021 1.139 0.589", "H 2.073 0.760 2.107", "H -0.558 0.300 3.417"], "saddle 2": ["O -2.381 -1.826 -0.124", "Al -1.053 -0.719 -0.248", "O -1.133 1.027 -0.303", "O 0.532 -1.332 0.486", "P -1.621 -0.456 2.635", "O 1.580 0.320 -2.735", "O -0.548 -0.937 -2.045", "O 1.327 2.032 -0.637", "O 2.147 0.407 1.362", "H 0.365 1.789 -0.518", "H -1.581 1.499 0.411", "H 1.204 -0.646 0.888", "H 1.041 -1.986 -0.021", "H -2.853 0.046 3.115", "H -0.783 0.288 3.500", "H 0.296 -0.454 -2.376", "H 1.598 1.044 -2.059", "H 1.514 0.764 -3.595", "H -2.687 -2.251 -0.938", "H -0.549 -1.829 -2.428", "H 1.368 2.998 -0.699", "H 1.959 1.138 0.718", "H 1.876 0.745 2.230", "H -1.619 -1.658 3.382"], "the products' complex": ["O -2.868 0.192 -0.005", "Al -1.189 0.299 -0.374", "O -0.340 1.816 -0.435", "O -0.223 -0.762 0.743", "P -1.488 -1.075 3.744", "O 1.193 -0.154 -3.224", "O -0.997 -0.470 -2.018", "O 2.189 1.336 -1.202", "O 2.316 -0.664 0.626", "H 2.773 2.108 -1.247", "H -0.751 2.556 -0.902", "H 0.811 -0.763 0.727", "H 2.700 -1.462 0.232", "H -2.220 -2.228 4.117", "H -2.479 -0.132 4.113", "H -0.110 -0.355 -2.560", "H 1.683 0.440 -2.598", "H 1.095 0.351 -4.047", "H -3.183 0.468 0.866", "H -1.378 -1.342 -2.213", "H 1.294 1.663 -0.906", "H 2.437 0.054 -0.047", "H -0.541 -0.898 1.673", "H -0.725 -0.978 4.934"]}, "run_times": ["search by a learned potential (OrbMol-v2) plus a model of solvation (24 atoms): 678 s on 32 vCPUs (AMD EPYC).", "convergence of saddles, with the descents to their ends, by B3LYP-D4 in C-PCM water, in PySCF, 3 runs (24 atoms): 416 to 607 s each on 8 vCPUs (AMD EPYC).", "relaxation of the lowest candidates by B3LYP-D4 in C-PCM water, in PySCF, 3 runs (24 atoms): 292 to 367 s each on 8 vCPUs (AMD EPYC).", "search by a learned potential (OrbMol-v2) plus a model of solvation, 5 runs (11 to 24 atoms): 80 to 1,067 s each on 16 vCPUs (AMD EPYC, Intel Xeon).", "vibrations by B3LYP-D4 in C-PCM water, in PySCF, 5 runs (24 atoms): 531 to 816 s each on 16 vCPUs (AMD EPYC, Intel Xeon).", "def2-TZVPD single points in PySCF, in four functionals in SMD water, and in ωB97M-V also in C-PCM and a vacuum, 11 runs (3 to 24 atoms): 18 to 830 s each on 4 vCPUs (AMD EPYC, Intel Xeon).", "relaxation of the lowest candidates by B3LYP-D4 in C-PCM water, in PySCF, 5 runs (3 to 13 atoms): 14 to 306 s each on 4 vCPUs (AMD EPYC).", "vibrations by B3LYP-D4 in C-PCM water, in PySCF, 5 runs (3 to 13 atoms): 7 to 270 s each on 4 vCPUs (AMD EPYC, Intel Xeon).", "search by a learned potential (OrbMol-v2) plus a model of solvation, 3 runs (3 to 10 atoms): 10 to 229 s each on 4 vCPUs (AMD EPYC)."]}